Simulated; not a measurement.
{"formula": "BiInS3", "space_group": "P2_1/m", "property": "point defect", "of": {"defect": "S vacancy", "site": ["S", "2e", 0.748, 0.25, 0.4799]}, "method": {"name": "r²SCAN+rVV10 supercell at one k-point, searched from several starting structures in PBEsol, corrected for its size, and set against HSE06's band edges", "program": "VASP 6.6.1, with our DFT code for the band edges and the permittivity, and pydefect 0.10.1 for the correction", "known_error": "Seven anion vacancies' levels were 0.6 eV from measured ones on average; formation energies were 0.5 eV off for Schottky and Frenkel pairs, nearly all in halides, and a like calculation of neutral oxygen vacancies was 0.8 eV off."}, "notes": ["Charges from +2 to 0 were calculated, in a supercell of 50 atoms whose images lie 10.2 Å apart. There, at one mean-value k-point, away from Γ, VASP relaxed nine defect structures with PBEsol, and then, with r²SCAN+rVV10, the best at each charge that the defect held. A relaxation stops, often at its first step in the second functional, once it is predicted to gain under 4 meV more in the first or 8 meV in the second, and that gain is counted. One that runs out of steps may have up to 50 meV left. The size correction (after Kumagai and Oba) uses a static permittivity of 14 to 48 by axis. Of three sites it is on the one that is lowest at a charge of +2, by 0.12 and 0.24 eV in PBEsol. Its other charges were started only there, and on another site its levels may differ.", "The remaining notes are on the crystal's structure and ground state.", "Without spin–orbit coupling, the gap in r²SCAN+rVV10 of a compound of Pb, Bi or Po can be far wider than the real one, as it is in PbTe and Bi₂Te₃.", "With spin–orbit coupling a gap in r²SCAN+rVV10 is usually too narrow, so it needn't be nearer the real one than the gap without."], "caution": "Some of these results are doubtful; see the notes after them.", "values": {"host_band_gap_eV": 1.97, "stable_charges": [2, 0], "further_charges_may_be_stable": true, "transition_levels": [{"charges": "+2/0", "above_valence_band_eV": 0.99, "below_conduction_band_eV": 0.98}], "formation_energy_with_fermi_level_at_valence_band_top_eV": {"+2": -1.09, "+1": 0.06, "0": 0.88}, "formation_energy_with_fermi_level_in_mid_gap_eV": 0.87, "growth_for_these_energies": {"favours_the_defect": "most", "chemical_potentials_from_elements_at_0_K_eV": {"S": -0.63}, "in_equilibrium_with": ["the phases into which the crystal would decompose, in its place", "solid Bi₂S₃ from the Materials Project", "solid Bi₃In₅S₁₂ from the Materials Project", "solid Bi₃In₄S₁₀ from the Materials Project"]}, "opposite_growth": {"chemical_potentials_from_elements_at_0_K_eV": {"S": 0.0}, "in_equilibrium_with": ["the phases into which the crystal would decompose, in its place", "elemental S"], "adds_to_formation_energy_eV": 0.63}, "capture_of_a_carrier": {"charge_before": 1, "captures": "electron", "zero_phonon_line_eV": 1.15, "relaxation_energy_eV": 0.5, "mean_phonon_energy_meV": 21, "huang_rhys_factor": 24.0, "classical_barrier_to_nonradiative_capture_eV": 0.22, "emission_peak_if_radiative_eV": 0.65, "emission_width_at_300_K_eV": 0.39}}, "structure": {"cell": {"a": 6.535, "b": 3.887, "c": 9.791, "beta": 92.66}, "sites": [["Bi", "2e", 0.1092, 0.25, 0.3512], ["In", "2e", 0.7436, 0.25, 0.9946], ["S", "2e", 0.0713, 0.25, 0.851], ["S", "2e", 0.4269, 0.25, 0.1474], ["S", "2e", 0.748, 0.25, 0.4799]], "relaxed_in": "r²SCAN+rVV10", "starting_structure": "a calculated one from the Materials Project"}, "ground_state": {"method": "r²SCAN+rVV10", "program": "our DFT code", "energy_above_hull_meV_per_atom": 29, "magnetic_order": "none"}, "notes_on_the_results": {"notes": ["Aligned by the mean electrostatic potential, HSE06's valence-band top lies 0.27 eV below r²SCAN+rVV10's, and its conduction-band bottom 0.12 eV above r²SCAN+rVV10's, whose gap is 1.58 eV with the supercell's settings. These values leave out spin–orbit coupling, which narrows the ground state's gap by 0.50 eV. Unless it is said below, a deep level stays put while those edges move, so its depth changes by that edge's shift.", "The level (+2/0) takes more than one electron at once (negative U), and there the charge +1 lies 0.17 eV higher.", "At a charge of +2, its 3 nearest Bi (at first 2.69 to 2.73 Å away) move about 0.1 Å outwards. At a charge of 0, its 3 nearest Bi (at first 2.69 to 2.73 Å away) move about 0.15 Å inwards.", "These energies put the crystal 23 meV per atom above its competing phases of other formulas, which is within the functional's error, so it is taken as level with them, which narrows the chemical potentials' range or fixes them.", "At a charge of +1 the defect can capture an electron from the conduction-band bottom, which frees 1.15 eV. The atoms then move, by 4.4 amu^½ Å in mass-weighted distance, and give 0.50 eV to phonons, so the emission peaks at 0.65 eV. Of that relaxation, 0.11 eV is the correction for the cell's size, mostly for the ions' polarisation beyond it. The motion and its forces are only those within the cell. By the forces that set off that motion, the phonons' mean energy is 21 meV, and so the Huang–Rhys factor is 24. That makes the band 0.24 eV wide at half its height in the cold, and 0.39 eV at 300 K. The two states' parabolas cross 0.22 eV up, which is the classical barrier to capture without light. Any error in HSE06's gap passes into these energies. This capture is at the level (+1/0), 0.82 eV above the valence-band top and 1.15 eV below the conduction-band bottom. That isn't among the levels above, since the state at a charge of +1 misses being stable by 0.17 eV where it comes nearest. In that state, with one unpaired electron and 55% of the atoms' spin on two Bi and one S, its 3 nearest Bi (at first 2.69 to 2.73 Å away) move by under 0.05 Å on average. Stiff modes rule the phonons' mean energy, so the Huang–Rhys factor is a lower bound. In our tests in GaN, this method's emission peaks were 0.15 to 0.9 eV too low.", "No run was made at a negative charge, since the search stops where PBEsol shows no level of the defect's own for more electrons, so such a state isn't ruled out.", "A separate search, for the crystal's doping limits, found this defect lower, with a formation energy at the valence-band top of 4.03 eV at a charge of −2, though perhaps on another site. So a stable charge or a level may be missing or wrong here.", "With the Fermi level less than 0.55 eV above the valence-band top its energy is below zero, so it would form until it had pushed the Fermi level back.", "The remaining notes are on the crystal's structure and ground state.", "The crystal lies 29 meV per atom above another structure of this formula, one built by analogy with a form of InSbS₃, in space group Pnma."]}, "run_times": {"this_property": ["Our DFT code, r²SCAN single point, 2 runs (10 atoms): 7 s (36 k-points) and 39 s (150 k-points) on 4 vCPUs.", "Our DFT code, r²SCAN single point with band energies (10 atoms, 36 k-points, bands at 102 k-points): 7 s on 16 vCPUs (Intel Xeon).", "Our DFT code, r²SCAN single point with band energies, 4 runs (10 atoms): from 8 s (72 k-points, bands at 4 k-points) to 15 s (36 k-points, bands at 46 k-points) on 4 vCPUs (Intel Xeon), summing to 48 s.", "Our DFT code, HSE06 single point with band energies (10 atoms, 36 k-points, bands at 5 k-points): 73 s on 16 vCPUs (AMD EPYC).", "Our DFT code, r²SCAN DFPT Γ-point phonons, permittivity and Born charges with their ground state (10 atoms, 60 k-points, further k-points of its own for the field's response): 84 s on 4 vCPUs (AMD EPYC 9R45).", "pydefect, finite-size charge corrections, 9 runs: 2 to 3 s each on 4 vCPUs (Intel Xeon), summing to 19 s.", "Its runs, timed or not, include those on the perfect crystal, and any on an element, but not those behind its hull of competing phases."]}}